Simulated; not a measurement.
{"formula": "Sr2Au7In2", "space_group": "C2/m", "property": "plasma frequency and Fermi velocity", "method": {"name": "r²SCAN", "program": "The DFT code and BoltzTraP2 26.3.1", "known_error": "In our tests on 28 metals, its plasma frequencies missed the measured ones by 13% in the median and were mostly too high, most of all in the magnets Fe and FeSn, at 1.7 and 2.6 times the measured."}, "notes": ["BoltzTraP2 interpolated the bands from 4770 irreducible k-points. The sums over the Fermi surface are at 300 K, without spin–orbit coupling. The plasma frequency is Drude's, unscreened. All electrons are taken to have one mean free path λ, which isn't calculated. Correlations that make electrons heavier are left out."], "structure": {"cell": {"a": 10.657, "b": 9.397, "c": 5.668, "beta": 117.49}, "sites": [["Sr", "4g", 0, 0.2269, 0], ["Au", "2c", 0, 0, 0.5], ["Au", "4i", 0.264, 0, 0.0192], ["Au", "8j", 0.1617, 0.247, 0.6529], ["In", "4i", 0.3038, 0, 0.5491]], "relaxed_in": "r²SCAN", "starting_structure": "a calculated one from the Alexandria database"}, "values": {"plasma_frequency_eV": 4.98, "rms_fermi_velocity_1e5_m_per_s": 8.13, "resistivity_times_mean_free_path_1e-16_ohm_m2": 17.2, "lowest_plasma_frequency_eV": 3.91, "highest_plasma_frequency_eV": 5.81, "resistivity_times_mean_free_path_along_best_axis_1e-16_ohm_m2": 13.3, "resistivity_times_mean_free_path_along_worst_axis_1e-16_ohm_m2": 24.6}, "ground_state": {"method": "r²SCAN", "program": "dft", "energy_above_hull_meV_per_atom": 59, "magnetic_order": "none"}, "notes_on_the_results": {"notes": ["The plasma frequency is 5.81 eV along b, 5.02 at 8° from c and 3.91 at 8° from the normal to the bc plane, with a root mean square of 4.98. On their own k-mesh, these sums have 0.33 states per eV and atom at the Fermi level.", "The resistivity times λ is 13.3 × 10⁻¹⁶ Ω m² along b, 16.9 at 8° from c and 24.6 at 8° from the normal to the bc plane, with a harmonic mean of 17.2."]}, "run_times": {"this_property": ["r²SCAN single point with band energies, 14 runs (11 atoms, 180 k-points): from 16 s (bands at 257 k-points) to 89 s (bands at 320 k-points) on 16 vCPUs, summing to 8.5 min.", "BoltzTraP2, band interpolation and Boltzmann transport, 4 runs (11 atoms, 5 bands): from 8 s (93 irreducible k-points) to 33 s (1,904 irreducible k-points) on 4 vCPUs (AMD EPYC), summing to 61 s.", "BoltzTraP2, band interpolation and Boltzmann transport (11 atoms, 5 bands, 4,770 irreducible k-points): 60 s on 32 vCPUs (AMD EPYC).", "Together these used 2.9 vCPU-hours."]}}